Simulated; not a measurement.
{"formula": "CsB3O5", "space_group": "P2_12_12_1", "property": "relaxed structure and ground state", "method": {"name": "AM05", "program": "VASP 6.6.1", "in_general": "The crystal is relaxed with density functional theory in VASP, a plane-wave PAW code, using AM05, a GGA functional, with spin. DFT starts from a learned potential's guess (PET-MAD or PET-OMat) where that lies near the starting structure, and from the starting structure too where the guess goes far. A few collinear magnetic orders are tried wherever a moment survives, and the relaxation keeps the starting symmetry unless such an order lowers it. All this is at 0 K, for perfectly ordered crystals, without zero-point energy, spin–orbit coupling, a Hubbard U or long-range dispersion forces. VASP gives the energies, forces and stresses, and our own optimiser moves the atoms and the cell, with the stress corrected for the finite cutoff."}, "values": {"volume_Å3_per_atom": 14.19, "density_g_per_cm3": 3.19, "band_gap_eV": 5.46, "least_direct_gap_eV": 5.53, "magnetic_order": "none"}, "structure": {"cell": {"a": 5.967, "b": 8.468, "c": 10.113}, "sites": [["Cs", "4a", 0.0032, 0.2348, 0.1399], ["B", "4a", 0.0307, 0.9289, 0.803], ["B", "4a", 0.0592, 0.1486, 0.6403], ["B", "4a", 0.2431, 0.6262, 0.0348], ["O", "4a", 0.06, 0.7717, 0.7838], ["O", "4a", 0.1006, 0.5615, 0.9449], ["O", "4a", 0.128, 0.484, 0.6064], ["O", "4a", 0.1587, 0.0328, 0.7317], ["O", "4a", 0.2421, 0.217, 0.5616]], "relaxed_in": "AM05", "starting_structure": "a measured one from the Crystallography Open Database", "before_relaxation": {"space_group": "P2_12_12_1", "cell": {"a": 6.213, "b": 8.521, "c": 9.17}, "sites": [["Cs", "4a", 0.0196, 0.2412, 0.1293], ["B", "4a", 0.0288, 0.9247, 0.8051], ["B", "4a", 0.0755, 0.149, 0.6477], ["B", "4a", 0.2342, 0.629, 0.0306], ["O", "4a", 0.0376, 0.772, 0.7672], ["O", "4a", 0.0857, 0.5656, 0.9435], ["O", "4a", 0.127, 0.4786, 0.5974], ["O", "4a", 0.1679, 0.0306, 0.7449], ["O", "4a", 0.248, 0.2147, 0.5589]]}}, "measured": ["Measured at an unlisted temperature: a = 6.213 Å, b = 8.521 Å and c = 9.170 Å (Krogh-Moe, Acta Crystallographica B, 1974; COD 2105428). The relaxed volume is 5.3% larger. In the measured cell, the relaxed fractional coordinates put every atom within 0.21 Å of its measured place."], "notes_on_the_results": {"notes": ["Relaxed CsB₃O₅: space group P2_12_12_1, 36 atoms in the primitive cell, 14.19 Å³ per atom, 3.19 g/cm³", "Neighbours: Cs has 10 O at 2.99 to 3.88 Å [3 more O at 4.19 to 4.31 Å]. B1 and B3 have 3 O at 1.36 to 1.41 Å. B2 has 4 O (2 at 1.47 and 2 at 1.48 Å). O1 has 2 B at 1.36 and 1.48 Å (124° apart) and 1 Cs at 2.99 Å. O2 has 2 B at 1.36 and 1.48 Å (126° apart) and 2 Cs at 3.45 and 3.58 Å. O3 has 2 B at 1.40 and 1.41 Å (119° apart) and 3 Cs (1 at 3.26, 1 at 3.37 and 1 at 3.88 Å). O4 has 2 B at 1.37 and 1.47 Å (122° apart) and 2 Cs at 3.13 and 3.17 Å. O5 has 2 B at 1.36 and 1.47 Å (123° apart) and 1 Cs at 3.42 Å. The shortest Cs–B distance is 3.52 Å.", "Elemental O couldn't be calculated in AM05, so there is no formation energy.", "Magnetism: no moments survive from a start with parallel spins.", "Band gap (AM05): 5.46 eV, indirect, from a point near k = (0, 0.39, 0) to Γ. At their nearest, the two edges' k-points lie 0.29 Å⁻¹ apart. The least direct gap is 5.53 eV, at Γ. Here k is in the reciprocal axes of the conventional cell."]}, "run_times": {"this_calculation": ["The learned potential PET-MAD, first guess at the structure, which DFT may not use (36 atoms): 16 s on 4 vCPUs (Intel Xeon).", "VASP, AM05 single point, 2 runs (36 atoms): 96 s (12 k-points, spin-polarised, light settings) and 4.2 min (54 k-points) on 32 vCPUs (AMD EPYC).", "The learned potential PET-OMat, finite-difference Hessian to precondition DFT's relaxation, 2 runs (36 atoms): 11 to 14 s each on 4 vCPUs (Intel Xeon).", "VASP, AM05 relaxation, 2 runs (36 atoms, 12 k-points): 4.4 min (3 steps) and 12 min (12 steps) on 32 vCPUs (AMD EPYC).", "VASP, AM05 single point with band energies (36 atoms, 24 k-points, bands at 71 k-points): 5.2 min on 32 vCPUs (AMD EPYC).", "Together these used 14 vCPU-hours."]}}